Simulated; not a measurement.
{"formula": "NiTa2O6", "space_group": "P4_2/mnm", "property": "relaxed structure and ground state", "method": {"name": "rVV10", "program": "VASP 6.6.1", "in_general": "The crystal is relaxed with density functional theory in VASP, a plane-wave PAW code, using rVV10, a nonlocal van der Waals functional, with spin. DFT starts from a learned potential's guess (PET-MAD or PET-OMat) where that lies near the starting structure, and from the starting structure too where the guess goes far. A few collinear magnetic orders are tried wherever a moment survives, and the relaxation keeps the starting symmetry unless such an order lowers it. All this is at 0 K, for perfectly ordered crystals, without zero-point energy, spin–orbit coupling or a Hubbard U. VASP gives the energies, forces and stresses, and our own optimiser moves the atoms and the cell, with the stress corrected for the finite cutoff.", "caveats": ["This functional's exchange is a GGA's, which makes a magnetic insulator's gap far too narrow, or closes it. In our test rev-vdW-DF2 gave NiCl₂ 1.0 eV, where HSE06 gave 4.2."]}, "notes": ["This functional's exchange is a GGA's, which makes a magnetic insulator's gap far too narrow, or closes it. In our test rev-vdW-DF2 gave NiCl₂ 1.0 eV, where HSE06 gave 4.2."], "values": {"volume_Å3_per_atom": 11.71, "density_g_per_cm3": 8.14, "formation_energy_eV_per_atom": -2.571, "band_gap_eV": 1.59, "least_direct_gap_eV": 1.6, "magnetic_order": "antiferromagnetic", "net_spin_moment_μB_per_formula_unit": 0.0, "largest_atomic_spin_moment_μB": 1.55}, "structure": {"cell": {"a": 4.786, "c": 9.199}, "sites": [["Ni", "2a", 0, 0, 0], ["Ta", "4e", 0, 0, 0.3311], ["O", "4f", 0.3087, 0.3087, 0], ["O", "8j", 0.2973, 0.2973, 0.3263]], "relaxed_in": "rVV10", "starting_structure": "a measured one from the Crystallography Open Database", "before_relaxation": {"space_group": "P4_2/mnm", "cell": {"a": 4.722, "c": 9.15}, "sites": [["Ni", "2a", 0, 0, 0], ["Ta", "4e", 0, 0, 0.3316], ["O", "4f", 0.307, 0.307, 0], ["O", "8j", 0.297, 0.297, 0.327]]}}, "measured": ["Measured at an unlisted temperature: a = 4.722 Å and c = 9.150 Å (Müller-Buschbaum and Wichmann, Zeitschrift für anorganische und allgemeine Chemie, 1986; COD 2002356). The relaxed volume is 3.3% larger. In the measured cell, the relaxed fractional coordinates put every atom within 0.02 Å of its measured place."], "notes_on_the_results": {"notes": ["Relaxed NiTa₂O₆: space group P4_2/mnm, 18 atoms in the primitive cell, 11.71 Å³ per atom, 8.14 g/cm³", "Neighbours: Ni has 6 O (2 at 2.09 and 4 at 2.11 Å) [NiO₆ octahedron, angles 81 to 99°]. Ta has 6 O (2 at 2.00, 2 at 2.01 and 2 at 2.02 Å) [TaO₆ octahedron, angles 80 to 97°]. O1 has 2 Ta at 2.02 Å and 1 Ni at 2.09 Å. O2 has 2 Ta at 2.00 and 2.01 Å and 1 Ni at 2.11 Å. The shortest Ni–Ta distance is 3.05 Å and Ta–Ta 3.11 Å.", "Formation energy: −2.571 eV per atom, from ferromagnetic fcc Ni (space group Fm-3m), bcc Ta (space group Im-3m) and O₂ molecules.", "Magnetism: antiferromagnetic, with no net moment. Spins are opposed in half of the Ni–Ni pairs at 4.79 Å and in half at 5.71 Å. The spins form (100) layers 2.4 Å apart, two up and two down. The moments within atomic spheres, whose radii are about 0.4 of each atom's shortest bond and so grow with it, are Ni ±1.55, O1 ±0.03, O2 ±0.05 μB.", "This is the lowest state found from six collinear starts. On the structure relaxed from parallel spins, rougher runs with fewer k-points give the states these energies in meV per Ni, by the share of Ni–Ni pairs that are opposed: this order (half at 4.79 Å and half at 5.71 Å), −13.7; none at 4.79 Å and all at 5.71 Å, −1.2; all at 4.79 Å and half at 5.71 Å, −0.1; parallel, 0. With the full k-points, and relaxed only where that promised a gain, this state lies 13.5 meV per Ni below parallel spins. Relaxing this order promised next to no gain, so its structure is the one to which the parallel start relaxed. The list leaves out further states, from +1.7 up.", "Band gap (rVV10): 1.59 eV, indirect. The least direct gap is 1.60 eV. That is in the zone of the magnetic cell, which is twice as large as the crystal's primitive cell and folds its bands."]}, "run_times": {"this_calculation": ["VASP, rVV10 single point, 12 runs: from 78 s (18 atoms, 32 k-points, spin-polarised, light settings) to 14 min (36 atoms, 64 k-points, spin-polarised) on 32 vCPUs, summing to 51 min.", "The learned potential PET-OMat, finite-difference Hessian to precondition DFT's relaxation (18 atoms): 9 s on 4 vCPUs (Intel Xeon).", "VASP, rVV10 relaxation (18 atoms, 32 k-points, spin-polarised, 3 steps): 4.5 min on 32 vCPUs (Intel Xeon).", "VASP, rVV10 single point with band energies (36 atoms, 64 k-points, bands at 101 k-points, spin-polarised): 38 min on 32 vCPUs (AMD EPYC).", "Together these used 50 vCPU-hours."]}}